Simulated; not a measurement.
{"formula": "CuAlGeS4", "space_group": "I-4", "property": "point defect", "of": {"defect": "Ga on Ge's site"}, "method": {"name": "r²SCAN supercell at one k-point, searched from several starting structures in PBEsol, corrected for its size, and set against HSE06's band edges", "program": "VASP 6.6.1, with our DFT code for the band edges and the permittivity, and pydefect 0.10.1 for the correction", "known_error": "Twenty-four acceptors' levels were 0.26 eV from measured ones on average, and mostly too deep, and localised holes were up to 0.8 eV too deep; formation energies were 0.5 eV off for Schottky and Frenkel pairs, nearly all in halides, and a like calculation of neutral oxygen vacancies was 0.8 eV off."}, "notes": ["Charges from +1 to −1 were calculated, in a supercell of 56 atoms whose images lie 10.7 Å apart. There, at one mean-value k-point, away from Γ, VASP relaxed ten defect structures with PBEsol, and then, with r²SCAN, the best at each charge that the defect held. A relaxation stops, often at its first step in the second functional, once it is predicted to gain under 4 meV more in the first or 8 meV in the second, and that gain is counted. One that runs out of steps may have up to 50 meV left. The size correction (after Kumagai and Oba) uses a static permittivity of 7.8 to 9.2 by axis.", "The remaining notes are on the crystal's structure and ground state.", "r²SCAN puts Cu's and Ag's filled d levels too high, so such a compound's gap is typically 0.6 to 1.1 eV too narrow, and can close."], "caution": "Some of these results are doubtful; see the notes after them.", "structure": {"cell": {"a": 5.338, "c": 10.031}, "sites": [["Cu", "2a", 0, 0, 0], ["Al", "2b", 0, 0, 0.5], ["Ge", "2c", 0, 0.5, 0.25], ["S", "8g", 0.2452, 0.2498, 0.3719]], "relaxed_in": "r²SCAN", "starting_structure": "a calculated one, made by putting other elements into a structure from the Materials Project or the Crystallography Open Database and relaxing it with the learned potential PET-OMat"}, "values": {"host_band_gap_eV": 2.97, "stable_charges": [0, -1], "further_charges_may_be_stable": true, "transition_levels": [{"charges": "0/-1", "above_valence_band_eV": 0.66, "below_conduction_band_eV": 2.31, "kind": "hole localised at the defect"}], "formation_energy_with_fermi_level_at_valence_band_top_eV": {"0": 0.87, "-1": 1.53}, "formation_energy_with_fermi_level_in_mid_gap_eV": 0.04, "growth_for_these_energies": {"favours_the_defect": "most", "chemical_potentials_from_elements_at_0_K_eV": {"Ga": -2.06, "Ge": -1.13}, "in_equilibrium_with": ["solid GeS₂ from the Materials Project", "solid CuAl₅S₈ from the Materials Project", "solid CuGaS₂ from the Materials Project", "solid Cu₃GeS₄ from Alexandria"]}, "unpaired_electrons": {"0": 1, "-1": 0}, "capture_of_a_carrier": {"charge_before": 0, "captures": "electron", "zero_phonon_line_eV": 2.31, "relaxation_energy_eV": 0.19, "mean_phonon_energy_meV": 37, "huang_rhys_factor": 5.1, "classical_barrier_to_nonradiative_capture_eV": 5.95, "emission_peak_if_radiative_eV": 2.12, "emission_width_at_300_K_eV": 0.25}}, "ground_state": {"method": "r²SCAN", "program": "our DFT code", "energy_above_hull_meV_per_atom": 0, "magnetic_order": "none"}, "notes_on_the_results": {"notes": ["Aligned by the mean electrostatic potential, HSE06's valence-band top lies 0.67 eV below r²SCAN's, and its conduction-band bottom 0.23 eV above r²SCAN's, whose gap is 2.08 eV with the supercell's settings. Unless it is said below, a deep level stays put while those edges move, so its depth changes by that edge's shift.", "At the level (0/−1) the hole is localised on a single Cu (one with 4 S neighbours). Its energy is taken from the orbital that it empties, in the distorted cell with that orbital filled, since r²SCAN would spread it out, and moves with the valence-band top from r²SCAN to HSE06. It isn't known whether the defect can turn positive, since no starting structure put a second hole into the first one's distortion.", "At a charge of −1, it has 4 S at 2.28 Å, where Ge had 4 S at 2.23 Å. At a charge of 0 the defect has the localised hole. 64% of its orbital is on one Cu, with 10% on one S nearby. The Cu's 4 bonds to S, of 2.30 Å, change by between −0.03 and +0.03 Å.", "At a charge of 0 the defect can capture an electron from the conduction-band bottom, which frees 2.31 eV. The atoms then move, by 1.5 amu^½ Å in mass-weighted distance, and give 0.19 eV to phonons, so the emission peaks at 2.12 eV. Of that relaxation, 0.08 eV is the correction for the cell's size, mostly for the ions' polarisation beyond it. The motion and its forces are only those within the cell. By the forces that set off that motion, the phonons' mean energy is 37 meV, and so the Huang–Rhys factor is 5.1. That makes the band 0.20 eV wide at half its height in the cold, and 0.25 eV at 300 K. The two states' parabolas cross 6.0 eV up, which is the classical barrier to capture without light. Any error in HSE06's gap passes into these energies. Stiff modes rule the phonons' mean energy, so the Huang–Rhys factor is a lower bound. The electron is taken from its band's edge, though by this method it first traps itself in this crystal, by perhaps 0.16 eV, which would lower the zero-phonon line by as much. In our tests in GaN, this method's emission peaks were 0.15 to 0.9 eV too low.", "With the Fermi level at the valence-band top, the formation energy is 2.17 eV at a charge of +1. By these runs that charge is never stable, and in a larger cell the defect may not keep it.", "With the Fermi level less than 1.44 eV below the conduction-band bottom its energy is below zero, so it would form until it had pushed the Fermi level back.", "Only the nearest neighbours are listed, so longer bonds may be left out. HSE06 often makes so wide a gap too narrow, by a few tenths of an eV or, in the widest, by over 2 eV, so levels may lie further from one edge or both than is given, and one just inside the true gap may be missed. The edges' error also passes into the formation energies of charged states, and of those with a shallow or localised carrier."]}, "run_times": {"this_property": ["Our DFT code, r²SCAN single point (7 atoms, 75 k-points): 5 s on 4 vCPUs (AMD EPYC).", "Our DFT code, HSE06 single point with band energies (7 atoms, 75 k-points, bands at 5 k-points): 46 s on 16 vCPUs (AMD EPYC).", "Our DFT code, r²SCAN single point with band energies (7 atoms, 128 k-points, bands at 4 k-points): 8 s on 4 vCPUs (Intel Xeon).", "Our DFT code, r²SCAN DFPT Γ-point phonons, permittivity and Born charges with their ground state (7 atoms, 5×5×5 k-mesh, further k-points of its own for the field's response): 20 s on 16 vCPUs (AMD EPYC).", "pydefect, finite-size charge corrections, 13 runs: 2 to 5 s each on 4 vCPUs (AMD EPYC), summing to 34 s.", "Its runs, timed or not, include those on the perfect crystal, and any on an element, but not those behind its hull of competing phases."]}}